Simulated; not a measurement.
{"formula": "Hf4GaSnN2", "space_group": "P-6m2", "property": "optical response and colour of a metal", "method": {"name": "r²SCAN", "program": "dft", "known_error": "In our tests on 21 metals, its reflectance near 633 nm missed the measured one by 4 percentage points in the median, but by 19 to 28 in copper, TiN and AuAl₂, and in an earlier test by 38 in VN."}, "notes": ["The spectrum is that of independent particles, without local fields or spin–orbit coupling. The free electrons' damping isn't calculated, but taken as 0.1 eV. The transitions between bands are smeared by 0.1 eV, and their lifetimes, which would smooth peaks and dips, are left out.", "A reflectance is a flat surface's at normal incidence, and the colour is that of its mirror reflection in daylight. They and ε are means over polarisations. The film is free-standing and has that mean ε, and the sunlight is AM1.5G. The sphere is far smaller than the wavelength, and a value for a range is a mean over photon energy. The dip is the lowest clear local minimum from 390 to 750 nm, and its place is only rough.", "The lowest plasmon is taken as the first energy at which ε₁ rises through zero with an ε₂ under 2, or under 5 if that zero is sharp. The strongest peak of energy loss can lie far higher. Over 8 eV ε₁ often grazes zero, so the plasmon can be many eV wide, and another zero could have counted. Its energy hasn't been tested against measurement."], "values": {"unscreened_plasma_energy_of_free_electrons_eV": 4.87, "least_unscreened_plasma_energy_over_polarisations_eV": 3.36, "polarisation_of_plasmon_and_onset": "across c", "lowest_plasmon_eV": 16.52, "interband_onset_eV": null, "reflectance_percent": {"450 nm": 55, "550 nm": 52, "633 nm": 51, "650 nm": 51}, "permittivity_at_633_nm": {"ε1": 2.9, "ε2": 19}, "dip_in_reflectance": {"wavelength_nm": 600, "reflectance_percent": 50}, "interband_ε2": {"0.5 eV": 50, "0.75 eV": 33, "1 eV": 32, "1.25 eV": 26, "1.5 eV": 20, "2 eV": 19, "3 eV": 16, "5 eV": 7.0}, "colour_CIELAB": {"L*": 78, "a*": -2, "b*": -3, "C*": 3}, "sunlight_absorbed_by_an_opaque_piece_percent": 42, "daylight_through_a_10_nm_film_percent": 21, "width_of_hyperbolic_range_eV": 0.0, "absorption_of_a_small_sphere_in_water_um2_per_um3": {"400 to 700 nm": 13, "700 to 1350 nm": 5.9}, "mean_interband_ε2_from_800_to_2500_nm": 30}, "structure": {"cell": {"a": 3.227, "c": 14.17}, "sites": [["Hf", "2g", 0, 0, 0.3317], ["Hf", "2h", "1/3", "2/3", 0.1538], ["Ga", "1a", 0, 0, 0], ["Sn", "1d", "1/3", "2/3", 0.5], ["N", "2i", "2/3", "1/3", 0.241]], "relaxed_in": "r²SCAN", "starting_structure": "a calculated one from the Open Quantum Materials Database"}, "ground_state": {"method": "r²SCAN", "program": "dft", "energy_above_hull_meV_per_atom": 77, "magnetic_order": "none"}, "notes_on_the_results": {"notes": ["The free electrons' plasma energy is 4.87 eV (5.5 across c and 3.4 along c). The plasmon is given for light polarised across c, where the crystal conducts best. That polarisation's ε₁ first rises through zero at 1.83 eV, but with an ε₂ of 20 that is too damped to count as a plasmon. The lowest zero that is sharp, or has little loss, is the plasmon at 16.52 eV.", "For light polarised across c, the ε₂ of the transitions between bands is already over 1 at 0.3 eV, the lowest energy that is looked at, so no onset is given. A clear window, in which it stays under 1 just above the plasmon, is looked for only where the plasmon lies under 5 eV.", "At 633 nm, depending on the polarisation, it reflects 53% across c and 47% along c, a contrast of 6 points.", "The absorption of a small sphere of it in water has no strong, clear peak between 0.5 and 5 eV, but rises to 61 μm² per μm³ by 5 eV. The sphere's plasmon needs ε₁ near −3.5 and a small ε₂.", "From 4.63 eV to 5.58 eV, ε₁ is negative for one polarisation and positive for another, and that is the widest of several such stretches. But to count as hyperbolic it has to be larger in size than ε₂ in both, and no such range is 0.05 eV wide. Within that stretch it comes nearest at 4.82 eV, where ε is −1.4 + 6.8i across c and 1.4 + 6.5i along c."]}, "run_times": {"this_property": ["r²SCAN single point with independent-particle optics (8 atoms, 588 k-points, 132 bands, k·p interpolation between the k-points): 80 s on 4 vCPUs (AMD EPYC)."]}}